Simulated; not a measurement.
{"formula": "Li3Ni3FeO8", "space_group": "P-1", "property": "refractive index and optical absorption", "method": {"name": "r²SCAN+U by independent particles, moved to HSE06's gap, without excitons, local fields, phonons or spin–orbit coupling", "program": "dft", "known_error": "We have no test on magnets, and in our tests on 54 other crystals with direct gaps over 1.2 eV, it missed the refractive index measured below the gap by 3% on average."}, "notes": ["HSE06 can hold up moments and open a false gap in a compound that is really a metal, as many with one d electron or a mixed valence are.", "The onsets share the error of HSE06's gap. In our tests on 44 magnetic insulators of 3d metals, HSE06 missed the measured gap, mostly an edge of absorption, by 0.7 eV on average, and was usually too wide.", "Coordinates of k are in the reciprocal axes of the conventional cell.", "The remaining notes are on the crystal's structure and ground state.", "In our tests on oxides, the gap in r²SCAN with a U missed measured ones by 0.5 eV on average, and was about as often too wide as too narrow.", "r²SCAN+U can choose the wrong magnetic order, or give one to a crystal that really has none."], "caution": "Some of these results are doubtful; see the notes after them.", "structure": {"cell": {"a": 5.729, "b": 5.738, "c": 5.756, "alpha": 118.89, "beta": 90.5, "gamma": 119.63}, "sites": [["Li", "1a", 0, 0, 0], ["Li", "1c", 0, 0.5, 0], ["Li", "1d", 0.5, 0, 0], ["Ni", "1b", 0, 0, 0.5], ["Ni", "1f", 0.5, 0, 0.5], ["Ni", "1g", 0, 0.5, 0.5], ["Fe", "1h", 0.5, 0.5, 0.5], ["O", "2i", 0.2022, 0.9502, 0.7154], ["O", "2i", 0.2424, 0.5119, 0.7309], ["O", "2i", 0.249, 0.5374, 0.2914], ["O", "2i", 0.2526, 0.0112, 0.287]], "relaxed_in": "r²SCAN+U (U = 2.4 eV on Ni and 2.5 eV on Fe)", "starting_structure": "a calculated one from the Materials Project"}, "values": {"refractive_index_at_long_wavelengths": 2.42, "electronic_permittivity": 5.86, "refractive_index_at_589_nm": 2.71, "refractive_index_at_589_nm_by_polarisation": {"nearly perpendicular to the ab plane": 2.37, "at 39° from a": 2.84, "at 11° from b": 2.9}, "birefringence_at_long_wavelengths": 0.386, "birefringence_at_589_nm": 0.527, "abbe_number": null, "onset_of_direct_absorption_at_1_per_μm_eV": 2.38, "onset_above_band_gap_eV": 0.68, "onset_of_direct_absorption_at_10_per_μm_eV": 2.54, "direct_absorption_at_589_nm_per_μm": 0, "efficiency_of_an_ideal_solar_cell_0.5_μm_thick_by_direct_absorption_percent": 9.9}, "ground_state": {"method": "r²SCAN+U", "program": "dft", "energy_above_hull_meV_per_atom": 34, "magnetic_order": "ferrimagnetic"}, "notes_on_the_results": {"notes": ["Every transition is moved up by 1.48 eV, which makes the least direct gap 2.35 eV, as in HSE06. The band gap in HSE06 is 1.70 eV, and without a phonon or the flip of a spin nothing is absorbed between the two.", "The transition across r²SCAN+U's least direct gap, at a point near k = (0.34, −0.33, 0.37), is forbidden or nearly so: its Kane energy 2|p|²/m is under 0.01 eV. The first transition at that point whose mean Kane energy is 1 eV or more lies 2.56 eV higher.", "Some polarisation reaches 1 per μm at 2.36 eV, and at 2.47 eV all of them do, a spread of 0.11 eV. The first polarisation lies at 53° from b and the last nearly perpendicular to the ab plane, 82° apart.", "Up to 9 eV, the mean ε₂, smoothed by 0.1 eV, has peaks of 4.3 at 2.7 eV, 8.5 at 4.7 eV and 6.7 at 5.6 eV.", "The mean index rises by 0.6453 from 656 to 486 nm, for an Abbe number of 2.7, which doesn't count, since the crystal absorbs at or near those wavelengths.", "Sunlight (AM1.5G) offers 22.5 mA/cm² above the band gap of 1.70 eV, of which a film 500 nm thick on a mirror, with no reflection at its front, absorbs 7.8 by direct transitions. With only the radiative loss of a perfect absorber with that gap, a film's efficiency would be 9.9%. That is as uncertain as the absorption near the edge.", "The shift exceeds the gap that it corrects, so the strength of the absorption near the edge is uncertain. Where that absorption is strong, the index is uncertain too, even at long wavelengths. In a magnet one shift for all transitions is crude, and those within an ion's own shell, which colour many such crystals, are missing.", "The remaining notes are on the crystal's structure and ground state.", "The crystal's relaxation began in space group C2/m with 15 atoms in the primitive cell, and didn't keep that symmetry.", "Against the structure on which the magnetic orders were first compared, the lowest one's relaxation strains the crystal by up to 1.3% and shifts atoms by up to 0.18 Å."]}, "run_times": {"this_property": ["HSE06 single point with band energies (15 atoms, 48 k-points, bands at 7 k-points, spin-polarised): 21 s on 16 vCPUs (AMD EPYC).", "r²SCAN+U single point with independent-particle optics (15 atoms, 750 k-points, 122 bands, k·p interpolation between the k-points, spin-polarised): 97 s on 16 vCPUs (AMD EPYC).", "r²SCAN+U single point with independent-particle optics (15 atoms, 750 k-points, 1 k-point for the optics, 39 empty bands, spin-polarised): 2.0 min on 16 vCPUs (AMD EPYC).", "Together these used 64 vCPU-minutes."]}}